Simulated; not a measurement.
{"formula": "Sr2Pt3Ga5", "space_group": "Ibam", "property": "relaxed structure and formation energy", "method": {"name": "r²SCAN", "program": "our DFT code", "known_error": "On alloys and other crystals with few anions or none in our tests, it missed measured formation enthalpies by 0.05 eV per atom and volumes by 1.5% on average. Its competing phases and elements may have used any of our builds. Put on one zero, their energies agreed within 0.13 meV per atom in nine of ten, but about one magnetic run in fifty ended in another state."}, "notes": ["A learned potential took the relaxation's first steps, and DFT finished it. No distortion of lower symmetry was looked for, except any that an order of spins or orbitals brings, so the crystal may be unstable against one.", "The values with spin–orbit coupling rest on a further run, with no atom moved. All the others leave it out. In our tests on six compounds, our DFT code and VASP differed by 0.01 eV per atom on average in the coupling's effect on the formation energy.", "The hull is built from a list of measured and predicted phases of these elements, in the same method. Most of those were relaxed by a learned potential and then loosely by DFT, which in a few left the potential's cell as it was.", "In our tests the cohesive energies of 22 transition metals missed by 0.4 eV per atom on average, and a compound carries its elements' errors in proportion.", "The states at the Fermi level are averaged over about 0.1 eV.", "A label such as Pt1 counts that element's sites, in the structure's order.", "The formation energy is relative to fcc Sr (ferromagnetic in r²SCAN, unlike the real metal; the moments lower that metal by about 8 meV per Sr atom), fcc Pt and α-Ga.", "Our list of phases has no other structure of this formula, so none was compared."], "structure": {"cell": {"a": 10.411, "b": 12.66, "c": 5.965}, "sites": [["Sr", "8j", 0.2299, 0.3663, 0], ["Pt", "4a", 0, 0, 0.25], ["Pt", "8j", 0.1034, 0.6399, 0], ["Ga", "4b", 0.5, 0, 0.25], ["Ga", "8g", 0, 0.2176, 0.25], ["Ga", "8j", 0.1578, 0.1016, 0]], "relaxed_in": "r²SCAN", "before_relaxation": {"source": "a calculated one from the Alexandria database", "space_group": "Ibam", "cell": {"a": 10.515, "b": 12.768, "c": 6.017}, "sites": [["Sr", "8j", 0.2296, 0.3654, 0], ["Pt", "4a", 0, 0, 0.25], ["Pt", "8j", 0.1034, 0.6402, 0], ["Ga", "4b", 0.5, 0, 0.25], ["Ga", "8g", 0, 0.2171, 0.25], ["Ga", "8j", 0.1591, 0.1002, 0]]}}, "values": {"formation_energy_eV_per_atom": -0.857, "energy_above_hull_meV_per_atom": 0, "cohesive_energy_eV_per_atom": 4.34, "band_gap_eV": 0.0, "states_at_fermi_level_per_eV_per_atom": 0.35, "unenhanced_sommerfeld_coefficient_mJ_per_K2_per_mol_of_atoms": 0.82, "density_g_per_cm3": 9.37, "volume_Å3_per_atom": 19.65, "magnetic_order": "none", "formation_energy_with_spin_orbit_eV_per_atom": -0.84, "band_gap_with_spin_orbit_eV": 0.0, "states_at_fermi_level_with_spin_orbit_per_eV_per_atom": 0.35, "dimensions_of_bonding": 3, "is_polar": false, "nearest_neighbours_Å": {"Pt–Ga": 2.53, "Sr–Ga": 3.2}, "neighbours": {"Sr": "10 Ga at 3.20 to 3.43 Å and 7 Pt at 3.26 to 3.71 Å", "Pt1": "6 Ga (4 at 2.56 and 2 at 2.75 Å), 2 Pt at 2.98 Å and 4 Sr at 3.61 Å", "Pt2": "5 Ga (1 at 2.53, 2 at 2.55 and 2 at 2.58 Å) and 4 Sr (2 at 3.26, 1 at 3.35 and 1 at 3.47 Å)", "Ga1": "4 Pt at 2.55 Å, 2 Ga at 2.98 Å and 4 Sr at 3.29 Å", "Ga2": "3 Pt (2 at 2.58 and 1 at 2.75 Å), 4 Ga (2 at 2.66 and 2 at 2.98 Å) and 4 Sr (2 at 3.36 and 2 at 3.39 Å)", "Ga3": "3 Pt (1 at 2.53 and 2 at 2.56 Å), 2 Ga at 2.66 Å and 4 Sr (1 at 3.20, 2 at 3.23 and 1 at 3.43 Å)"}, "lowest_mixture_of_other_formulas": [{"formula": "SrPt2Ga2", "space_group": "P4/nmm", "share_of_atoms": 0.5, "formation_energy_eV_per_atom": -0.935, "structure_is_from": "Alexandria"}, {"formula": "SrPtGa3", "space_group": "Cmcm", "share_of_atoms": 0.5, "formation_energy_eV_per_atom": -0.761, "structure_is_by_analogy": true}], "energy_above_that_mixture_meV_per_atom": -9}, "notes_on_the_results": {"notes": ["The relaxed crystal is itself among the listed phases, one from Alexandria.", "No lower state came from starting with parallel spins."]}, "run_times": {"relaxation_and_ground_state": ["The learned potential PET-MAD, first guess at the structure, which DFT may not use (20 atoms): 15 s on 4 vCPUs (Intel Xeon).", "Our DFT code, r²SCAN single point, 2 runs (20 atoms): 35 s (96 k-points, light settings) and 38 s (24 k-points, spin-polarised) on 4 vCPUs (Intel Xeon).", "Our DFT code, r²SCAN single point, 3 runs (20 atoms): from 12 s (96 k-points, spin-polarised, light settings) to 15 s (288 k-points) on 16 vCPUs (AMD EPYC), summing to 39 s.", "Our DFT code, r²SCAN relaxation (20 atoms, 96 k-points, 6 steps): 19 s on 16 vCPUs (AMD EPYC).", "Our DFT code, r²SCAN single point with band energies (20 atoms, 144 k-points, bands at 116 k-points): 20 s on 16 vCPUs (AMD EPYC).", "Our DFT code, r²SCAN single point with density of states (20 atoms, 45 k-points, 360-point k-mesh for the density of states): 16 s on 16 vCPUs (AMD EPYC).", "Our DFT code, r²SCAN+SOC single point with density of states (20 atoms, 45 k-points, 360-point k-mesh for the density of states): 47 s on 16 vCPUs (AMD EPYC).", "Together these used 43 vCPU-minutes."]}}